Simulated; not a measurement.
{"formula": "Ca2CoRuO6", "space_group": "P-1", "property": "band gap and magnetic moments under pressure", "method": {"name": "r²SCAN+U (U = 2.3 eV on Co), from cells of slightly less and more volume with the shape and atoms relaxed, at 0 K", "program": "dft", "known_error": "In our tests of r²SCAN on nine mostly stiff crystals without moments, the gap's dE/d ln V was on average 1.0 eV from the measured one and its dE/dP 7 meV per GPa, though a soft crystal's error per GPa can be many times that, and those tests say nothing of a magnet's slopes."}, "notes": ["The remaining notes are on the crystal's structure and ground state.", "A non-collinear magnetic order, of which none was calculated, may be lower.", "r²SCAN+U can choose the wrong magnetic order, or give one to a crystal that really has none."], "caution": "Some of these results are doubtful; see the notes after them.", "values": {"gap_slope_with_pressure_meV_per_GPa": 5.1, "gap_slope_with_log_volume_eV": -0.86, "least_direct_gap_slope_with_log_volume_eV": -0.66, "log_moment_slope_with_log_volume": 0.24, "hydrostatic_bulk_modulus_GPa": 168}, "structure": {"cell": {"a": 5.36, "b": 5.391, "c": 5.386, "alpha": 119.05, "beta": 91.42, "gamma": 118.61}, "sites": [["Ca", "2i", 0.2639, 0.5177, 0.7645], ["Co", "1a", 0, 0, 0], ["Ru", "1f", 0.5, 0, 0.5], ["O", "2i", 0.1634, 0.9058, 0.6504], ["O", "2i", 0.3061, 0.512, 0.2047], ["O", "2i", 0.2996, 0.0031, 0.1968]], "relaxed_in": "r²SCAN+U (U = 2.3 eV on Co)", "starting_structure": "a calculated one from the Alexandria database"}, "ground_state": {"method": "r²SCAN+U", "program": "dft", "energy_above_hull_meV_per_atom": 35, "band_gap_eV": 0.97, "magnetic_order": "antiferromagnetic", "kind_of_order_is_decided_in_this_method": false}, "notes_on_the_results": {"notes": ["With 2% less and more volume (steps of 0.02 in ln V), and the shape and atoms relaxed, in the same magnetic order, the pressure changes by +3.53 and −3.19 GPa, which is a bulk modulus of 168 GPa. Each 1% of volume changes a by 0.32%, b by 0.37% and c by 0.34%, and the angles too.", "The r²SCAN+U gap changes by +14 meV when squeezed and by −20 meV when stretched, so dE/d ln V is −0.86 eV and dE/dP is 5.1 meV per GPa.", "The least direct gap changes by +11 meV when squeezed and by −16 meV when stretched, so its dE/d ln V is −0.66 eV and its dE/dP is 3.9 meV per GPa.", "The integral of the spin density's size, which is 0.60 μB per atom, changes by −0.46% when squeezed and by +0.49% when stretched, so d ln m/d ln V is 0.24.", "A slope of under 1 eV in the volume is within the method's error, so even its sign is unsure.", "The remaining notes are on the crystal's structure and ground state.", "Another structure of this formula, one built by analogy with a form of Ca₂FeRuO₆, in space group P2_1/c, lies below the crystal.", "In its magnetic order, a distortion shifts atoms by up to 0.05 Å, which is averaged out in the structure that is given.", "The crystal has moments on Ru, which has no U, and in our tests on such compounds the gap in r²SCAN+U was typically a third of HSE06's.", "The ground state leaves out spin–orbit coupling, which is strong on Ru, and can change or remove the moments, and with them the order and any gap.", "In r²SCAN+U, a start with all its Co switched from high to low spin relaxes to about 67 meV per switched Co above the ground state, and to 51 in the best order found for the remaining spins. Any remaining spins were started parallel, so a start's first figure includes whatever that costs against their best order.", "In r²SCAN+U, a second search of the magnetic orders, which began from 0.1 μB on at least one Co, ends 5.1 meV per atom above the ground state. The balance between spin states depends strongly on the U, so the real crystal may be in another.", "A state with lower spins lies too close for these few starts to rule it out, so the kind of order isn't decided.", "Its competing phases had fewer starts in their searches, so one with Co may have a lower state too, which would raise the energy above the hull."]}, "run_times": {"this_property": ["r²SCAN+U relaxation in a fixed cell, 11 runs (40 atoms, 96 k-points, spin-polarised): from 1.8 min (4 steps) to 15 min (6 steps) on 16 vCPUs (Intel Xeon), summing to 61 min.", "r²SCAN+U single point with band energies, 3 runs (40 atoms, 96 k-points, bands at 42 k-points, spin-polarised): 1.8 to 3.5 min each on 16 vCPUs (Intel Xeon), summing to 8.0 min.", "Together these used 18 vCPU-hours."]}}